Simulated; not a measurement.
{"material": "amorphous In₈₇Ge₁₃ oxide", "nominal_atomic_percent": {"Ge": 5.07, "In": 33.92, "O": 61.01}, "how_its_cells_were_made": "The learned potential PET-MAD-S 1.6 cooled 6 melts of about 100 atoms (starting temperature 3000 to 3500 K) at 67 to 230 K/ps, with its pressure corrected to DFT's, to 45% of their starting temperature, and then to 300 K in a few ps. VASP, in r²SCAN+rVV10 without spin, then relaxed each glass's atoms and volume at 0 K. Springs kept the hot anions from pairing. So fast a quench leaves more disorder than a real glass has, and the composition may really crystallise or unmix.", "cell": "Number 5 of 6. One cell's values scatter about the glass's.", "atoms_in_the_cell": {"Ge": 5, "In": 34, "O": 61}, "structure": {"method": "A learned potential's quench, last relaxed in r²SCAN+rVV10 by our DFT code.", "cubic_cell_side_angstrom": 10.999, "positions_angstrom": {"Ge": [[2.58, 6.78, 10.01], [5.6, 6.37, 10.55], [9.93, 2.91, 1.19], [5.1, 0.32, 8.27], [4.39, 9.63, 2.67]], "In": [[1.92, 0.91, 1.68], [2.92, 8.69, 7.08], [6.86, 0.79, 3.19], [3.2, 6.43, 4.55], [7.58, 9.14, 8.74], [0.76, 9.09, 4.69], [5.35, 0.47, 0.22], [9.15, 5.14, 9.33], [3.34, 0.69, 5.08], [0.71, 0.91, 6.88], [9.24, 5.1, 3.47], [9.26, 3.87, 6.54], [8.84, 8.5, 3.28], [1.04, 5.21, 1.65], [5.75, 9.0, 5.37], [3.6, 3.67, 10.82], [10.81, 1.94, 4.02], [1.85, 0.29, 9.65], [8.71, 7.23, 0.68], [0.89, 3.36, 9.47], [8.96, 1.05, 8.95], [0.93, 5.88, 6.79], [6.71, 3.29, 0.96], [5.92, 6.42, 7.49], [1.35, 8.49, 1.59], [8.88, 10.66, 5.48], [10.9, 8.61, 9.15], [3.56, 3.36, 6.91], [5.8, 6.41, 2.57], [6.33, 3.51, 8.71], [9.0, 7.08, 6.37], [3.85, 2.98, 3.04], [6.09, 3.82, 4.9], [9.76, 10.79, 0.8]], "O": [[2.67, 1.38, 6.95], [8.52, 10.67, 7.44], [2.47, 4.85, 5.85], [10.78, 2.59, 5.97], [1.37, 9.88, 8.16], [10.17, 5.58, 5.41], [4.76, 5.19, 3.87], [8.08, 3.98, 4.84], [10.88, 9.26, 2.82], [6.53, 10.93, 9.31], [7.73, 6.69, 3.5], [4.96, 10.76, 3.99], [2.6, 9.83, 5.37], [1.99, 5.26, 10.63], [9.68, 8.64, 5.16], [1.98, 1.62, 3.69], [7.2, 8.16, 6.77], [8.29, 2.84, 8.15], [5.39, 2.57, 10.44], [10.64, 4.1, 0.05], [8.57, 9.21, 1.37], [5.23, 5.01, 0.9], [10.69, 7.46, 7.5], [0.12, 1.42, 8.78], [5.33, 1.91, 7.64], [7.45, 4.56, 10.3], [8.68, 1.21, 4.12], [7.35, 9.81, 4.22], [9.32, 1.72, 10.92], [8.51, 3.72, 1.87], [2.04, 6.78, 2.66], [1.94, 2.03, 10.82], [9.38, 9.98, 9.79], [1.71, 7.47, 5.59], [2.48, 6.98, 8.28], [5.38, 9.69, 1.29], [6.68, 7.08, 0.82], [3.98, 1.3, 1.66], [5.06, 5.29, 9.22], [10.69, 1.39, 1.96], [5.54, 4.43, 6.82], [10.15, 6.45, 1.97], [4.04, 7.29, 10.82], [9.33, 7.19, 9.78], [4.34, 2.56, 5.04], [10.84, 3.79, 2.78], [6.01, 2.82, 3.0], [8.05, 5.55, 7.49], [2.68, 9.86, 2.46], [6.34, 7.54, 9.27], [1.27, 7.85, 10.61], [2.83, 3.58, 8.8], [4.53, 7.44, 6.19], [10.98, 0.0, 5.21], [10.78, 4.57, 8.14], [7.11, 1.08, 1.19], [3.93, 0.05, 9.58], [2.65, 3.87, 1.72], [4.8, 10.08, 7.04], [4.75, 8.07, 3.51], [0.9, 10.43, 0.39]]}}, "density": {"method": "The volume that VASP's r²SCAN+rVV10 gave after the learned potential's quench.", "known_error": "It was 4% from the measured density (root mean square) in 45 oxide glasses and dense films.", "g_per_cm3": 6.54}, "thermal_conductivity": {"method": "Calculated by the harmonic theory of Allen and Feldman, in r²SCAN+rVV10 without spin, by our plane-wave PAW DFT code. That relaxed the cell's atoms again at its volume, to 0.003 eV/Å, and found its force constants by perturbation theory, at 500 eV and Γ. They were interpolated to 4×4×4 wavevectors, with the long-ranged forces of the Born charges. A mode's diffusivity sums its couplings to the others by the heat flux, and we gave that sum's delta function a Gaussian's standard deviation of 0.99 meV, which is four spacings of the lower half of the modes. The modes have Bose–Einstein statistics, and the structure is frozen at every temperature. Anharmonicity, the long free paths of sound waves, any electrons' heat and a film's interfaces are left out.", "known_error": "It usually reads low, and it failed its check on films. For about 55 bulk oxide glasses at room temperature, it gave a median 0.8 of the measured value, and 0.65 to 1.1 for eight in ten. About a quarter of those were measured as diffusivities, which we multiplied by our own heat capacities. For 19 oxide and nitride films the median was 0.8 too, but that range was 0.5 to 1.6, and it predicted the changes between one laboratory's films no better than assuming none. In–Zn and In–Ga–Zn oxides read 0.45 to 0.75, and no oxide of Hf or Zr could be checked. Other temperatures are nearly unchecked, and the cold values can be much lower still, as Si₃N₄'s was at 100 K.", "cautions": ["Some of these results are doubtful; see the notes after them."], "at_300_k_w_per_m_k": 0.78, "along_x_y_and_z_at_300_k_w_per_m_k": [0.767, 0.75, 0.823], "by_temperature_w_per_m_k": {"100 K": 0.46, "150 K": 0.591, "200 K": 0.68, "250 K": 0.739, "300 K": 0.78, "400 K": 0.829, "500 K": 0.855, "600 K": 0.87}, "notes_on_the_results": {"cautions": ["In this cell, the Bragg reflections are near or over our limit for a glass, so there may be some crystalline order."]}}, "dielectric_response": {"method": "Perturbation theory in r²SCAN+rVV10 by our DFT code, on a shifted 2×2×2 mesh, with the ions' part from the harmonic modes at Γ. One soft mode can dominate that part in a cell.", "known_error": "These weren't themselves checked against measurements. In 356 oxide cells both constants were a median 2% above those of a method in VASP, whose static constant erred by about 25% against measured oxides. That one was 1.6 to 1.8 times too high for five of nine films with much La or Zr, and only 0.4 to 0.6 of the four highest measured constants, those of Nb₂O₅, SrTa₂O₆, LaLuO₃ and a bismuth borate.", "electronic_dielectric_constant": 4.37, "static_dielectric_constant": 18.0, "mean_born_charges_e": {"Ge": 3.52, "In": 3.26, "O": -2.11}}, "notes_on_the_results": {"remarks": ["1 of the 6 melts showed Bragg peaks at first, and ended amorphous only when cooled again, faster."]}, "run_times": ["r²SCAN+rVV10 relaxation, perturbation theory with a field and Allen–Feldman sums in our DFT code (100 atoms): 711 s on 16 vCPUs (AMD EPYC)."]}